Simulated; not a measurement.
{"formula": "Eu(HF)(BF4)2F", "space_group": "P2_1/m", "property": "band gap", "method": {"name": "HSE06, without phonons or spin–orbit coupling", "program": "dft", "known_error": "We have no test on trivalent europium, whose empty 4f level may set the gap, and in our tests on three chalcogenides of divalent europium, whose gaps start from 4f levels, HSE06 was 1 to 1.5 eV narrower than the measured gap."}, "notes": ["HSE06 with spin–orbit coupling isn't set up here for magnets.", "Spin–orbit coupling, which is left out, splits a partly filled f shell, and may change this gap markedly.", "Coordinates of k are in the reciprocal axes of the conventional cell.", "The remaining notes are on the crystal's structure and ground state.", "r²SCAN puts Eu's filled 4f levels too high, which narrows the gap of a compound of divalent Eu or closes it, and its volume can be 5% too small. It also binds trivalent Eu too weakly, by about 0.6 eV for each Eu atom beyond its usual error, in our test against measurement.", "r²SCAN can choose the wrong magnetic order, or give one to a crystal that really has none."], "caution": "The crystal's structure or ground state is in some doubt; see the notes after the results.", "structure": {"cell": {"a": 7.063, "b": 5.773, "c": 8.676, "beta": 113.14}, "sites": [["Eu", "2e", 0.2317, 0.25, 0.155], ["B", "2e", 0.4208, 0.25, 0.8098], ["B", "2e", 0.7403, 0.25, 0.5498], ["H", "2e", 0.9397, 0.25, 0.3544], ["F", "2a", 0, 0, 0], ["F", "2e", 0.2756, 0.25, 0.8842], ["F", "2e", 0.3301, 0.25, 0.6401], ["F", "2e", 0.5692, 0.25, 0.3975], ["F", "2e", 0.9198, 0.25, 0.5199], ["F", "2e", 0.9421, 0.25, 0.2444], ["F", "4f", 0.2631, 0.5527, 0.3567], ["F", "4f", 0.4507, 0.5521, 0.1315]], "relaxed_in": "r²SCAN", "starting_structure": "a guess, made by putting other elements into another crystal's structure, and relaxing or resizing it with learned potentials"}, "values": {"band_gap_eV": 4.61, "gap_type": "direct", "valence_top_at": "zone-boundary point k = (0, 0, 0.5)", "conduction_bottom_at": "zone-boundary point k = (0, 0, 0.5)", "least_direct_gap_eV": 4.61, "band_gap_with_spin_orbit_eV": null}, "ground_state": {"method": "r²SCAN", "program": "dft", "energy_above_hull_meV_per_atom": 0, "band_gap_eV": 0.74, "magnetic_order": "ferromagnetic", "kind_of_order_is_decided_in_this_method": false}, "notes_on_the_results": {"notes": ["Both edges belong to the majority spin.", "The conduction bands are as low at the zone-boundary point k = (0.5, 0, −0.5), to within 0.01 eV.", "The remaining notes are on the crystal's structure and ground state.", "Its Eu has a moment of about 6 μB, which marks it as trivalent, or nearly so. The real trivalent ion has no moment in its ground state, since its orbital moment, which is left out here, cancels its spin. r²SCAN also puts its one empty majority-spin 4f level at or just above the Fermi level, which closes any real gap or makes it far too narrow.", "The magnetic order is undecided, since the lowest states are too close to rank with confidence."]}, "run_times": {"this_property": ["HSE06 single point with band energies (28 atoms, 24 k-points, bands at 4 k-points, spin-polarised): 1.8 min on 16 vCPUs (Intel Xeon)."]}}